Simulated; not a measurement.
{"formula": "YGa2Sn", "space_group": "P4/mmm", "property": "Bader charges", "method": {"name": "r²SCAN, with Bader's analysis of the density", "program": "our DFT code", "known_error": "In our tests on over 100 crystals, our DFT code's and VASP's mean charges of an element differed by 0.01 e in the median, and by about 0.3 e at most, in perchlorates, where our DFT code's match a calculation with all the electrons."}, "notes": ["A Bader charge is not an oxidation state: in a salt it's usually smaller, and in an alloy it also counts how the atoms share the space.", "Our own script averages the atoms' charges, and gives any maximum of the density on a bond between two like atoms of a non-metal or metalloid to those atoms.", "Electrons between the atoms, as in an electride, count as an atom's unless the density has a maximum there.", "The values leave out spin–orbit coupling.", "The remaining notes are on the crystal's structure and ground state.", "r²SCAN puts grey tin, the reference for Sn, about 0.1 eV per atom too far below white tin, the metal (against the real difference in Mehl et al., arXiv:2010.07168). So a metal's formation energy can be about 0.1 eV too high for each Sn atom, as our fit to measured intermetallics also finds, with a wide scatter. That changes its energy above the hull only where elemental Sn is a competing phase."], "structure": {"cell": {"a": 4.487, "c": 4.254}, "sites": [["Y", "1a", 0, 0, 0], ["Ga", "2e", 0, 0.5, 0.5], ["Sn", "1c", 0.5, 0.5, 0]], "relaxed_in": "r²SCAN", "starting_structure": "a calculated one from the Alexandria database"}, "values": {"mean_charges_e": {"Y": 1.52, "Ga": -0.49, "Sn": -0.54}, "mean_basin_volumes_Å3": {"Y": 15.9, "Ga": 21.6, "Sn": 26.6}}, "ground_state": {"method": "r²SCAN", "program": "our DFT code", "energy_above_hull_meV_per_atom": 97, "magnetic_order": "none"}, "run_times": {"this_property": ["Our DFT code, r²SCAN single point with Bader charges (4 atoms, 2,420 k-points): 18 s on 4 vCPUs (AMD EPYC)."]}}